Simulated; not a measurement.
{"formula": "ZnGa2Se4", "space_group": "I-4", "property": "doping limits", "method": {"name": "r²SCAN supercells of the charged native defects, at one k-point, corrected for their size, and set against HSE06's band edges", "program": "VASP 6.6.1, with our DFT code for the band edges and the permittivity, and pydefect 0.10.1 for the correction", "known_error": "Where two crystals' limits differed by 0.75 eV or more, the one with the lower value had reached the higher measured carrier density in 26 of 26 p-type pairs, mostly against three oxides, and 36 of 47 n-type ones, and in wide gaps the limits can be too hopeful by 0.7 eV or more."}, "notes": ["The limits are from vacancies of Zn, Ga and Se; interstitial Zn, Ga and Se; the antisites Se on Zn, Se on Ga, Zn on Se, Ga on Se, Ga on Zn and Zn on Ga. Net charges are in brackets, with any spin. With its electrons paired, each is taken at its usual charges, or, if it has none, at growing charges of both signs, up to one that is too great for it, and beyond 4 only as far as its ions' full charges lead. Unpaired electrons are tried where one of those states has a level for them. A listed state needn't be the defect's stable one anywhere in the gap, and at a high charge may include carriers that the host traps beside it. The supercell has 56 atoms, and its images lie 11.1 Å apart. There, at one mean-value k-point, away from Γ, VASP relaxed 60 defect structures with PBEsol, and then, with r²SCAN, each defect's best at each charge that it held. A relaxation stops, often at its first step in the second functional, once it is predicted to gain under 4 meV more in the first or 8 meV in the second, and that gain is counted. One that runs out of steps may have up to 50 meV left. The size correction (after Kumagai and Oba) uses a static permittivity of 9.6 to 10.1 by axis.", "A limit is the Fermi level at which the first of these native defects costs nothing, and says nothing of whether a dopant dissolves or is shallow.", "The remaining notes are on the crystal's structure and ground state.", "The gap in r²SCAN is typically 20 to 30% too narrow, by our tests."], "structure": {"cell": {"a": 5.569, "c": 10.929}, "sites": [["Zn", "2a", 0, 0, 0], ["Ga", "2b", 0, 0, 0.5], ["Ga", "2c", 0, 0.5, 0.25], ["Se", "8g", 0.2362, 0.257, 0.6322]], "relaxed_in": "r²SCAN", "starting_structure": "a calculated one from the Materials Project"}, "values": {"host_band_gap_eV": 2.52, "p_type_limit_above_valence_band_eV": 0.69, "n_type_limit_below_conduction_band_eV": 0.47, "growth_for_these_limits": "the best for each doping"}, "ground_state": {"method": "r²SCAN", "program": "our DFT code", "energy_above_hull_meV_per_atom": 0, "magnetic_order": "none"}, "notes_on_the_results": {"notes": ["Aligned by the mean electrostatic potential, HSE06's valence-band top lies 0.28 eV below r²SCAN's, and its conduction-band bottom 0.21 eV above r²SCAN's, whose gap is 2.02 eV with the supercell's settings. The chemical potentials are bounded by the crystal's competing phases, calculated in our DFT code with r²SCAN at 0 K. Any lower form of its own formula is ignored.", "p-type limit: 0.69 eV, counted from the valence-band top into the gap. With the Fermi level there, Ga on Zn (+) costs nothing. This is in the growth that favours p-type doping most, with chemical potentials, counted from the elements at 0 K, of −1.70 eV for Zn, −1.85 eV for Ga and 0.00 eV for Se, in equilibrium with elemental Se and solid ZnSe from the Materials Project.", "In that growth, with the Fermi level at the valence-band top, the formation energies, in the order in which the donors would pin it, are −0.69 eV for Ga on Zn (+), −0.95 eV for interstitial Zn (2+), −0.58 eV for interstitial Ga (3+), 0.71 eV for Se on Zn (2+), 1.95 eV for Zn on Se (4+), 1.01 eV for interstitial Ga (2+, spin 1/2), 1.05 eV for the Se vacancy (2+), 3.23 eV for Ga on Se (5+), 2.85 eV for Ga on Se (4+, spin 1/2), 2.32 eV for Ga on Se (3+), 2.54 eV for Zn on Se (3+, spin 1/2), 0.85 eV for Se on Ga (+), 0.88 eV for Se on Zn (+, spin 1/2), 2.42 eV for Zn on Se (2+), 3.04 eV for Ga on Se (2+, spin 1/2), 2.26 eV for the Se vacancy (+, spin 1/2), 2.29 eV for interstitial Ga (+), 3.48 eV for Zn on Se (+, spin 1/2) and 3.49 eV for Ga on Se (+). Where a defect costs more at a greater charge, by these energies it never takes that charge with the Fermi level in the gap. Ga on Zn (+) has 4 Se at 2.46 Å, where Zn had 4 Se at 2.47 Å.", "n-type limit: 0.47 eV, counted from the conduction-band bottom into the gap. With the Fermi level there, the Zn vacancy (2−) and Zn on Ga (−) cost nothing. This is in the growth that favours n-type doping most, with chemical potentials, counted from the elements at 0 K, of −1.05 eV for Zn, −0.59 eV for Ga and −0.79 eV for Se, in equilibrium with solid GaSe from the Materials Project.", "In that growth, with the Fermi level at the conduction-band bottom, the formation energies, in the order in which the acceptors would pin it, are −0.94 eV for the Zn vacancy (2−), −0.47 eV for Zn on Ga (−), 0.14 eV for the Ga vacancy (3−), 0.94 eV for the Ga vacancy (2−, spin 1/2), 1.02 eV for the Se vacancy (2−), 0.86 eV for the Zn vacancy (−, spin 1/2), 2.74 eV for Ga on Se (3−), 3.70 eV for Zn on Se (4−), 1.01 eV for Ga on Zn (−), 2.08 eV for Ga on Se (2−, spin 1/2), 2.66 eV for Zn on Se (2−), 3.22 eV for interstitial Se (2−), 1.64 eV for the Se vacancy (−, spin 1/2), 1.64 eV for Ga on Se (−), 2.69 eV for Zn on Se (−, spin 1/2) and 3.32 eV for interstitial Se (−, spin 1/2). Where a defect costs more at a greater charge, by these energies it never takes that charge with the Fermi level in the gap. Around the Zn vacancy (2−), its 4 nearest Se (at first 2.47 Å away) move about 0.1 Å inwards.", "HSE06 often falls short in a gap this wide. DD-RSH-CAM, a hybrid whose exact exchange follows the crystal's screening in r²SCAN, puts the band edges 3.0 eV apart, by our DFT code and without spin–orbit coupling. With its edges in place of HSE06's, the same defects would give a p-type limit of 0.87 eV and an n-type limit of 0.76 eV. In our tests on four oxides and nitrides, published n-type limits lay within about 0.2 eV of DD-RSH-CAM's, and three p-type ones between the two hybrids'.", "Se on Zn (4+), Se on Zn (3+), Se on Ga (3+) and Se on Ga (2+) are left out, since each doesn't hold that charge here, and takes electrons from the valence band or from distant atoms. Zn on Se (3−) is left out, since it doesn't hold that charge here, and gives electrons to the conduction band or to distant atoms. Whether a defect holds a charge was tested only in PBEsol or r²SCAN, so a state that is left out might be held with the Fermi level between r²SCAN's band edge and HSE06's. A hole or an electron in a wide orbital that is made of a band's own states is taken to move with that band's edge from r²SCAN to HSE06. The formation energies above include that change, which is 0.28 eV for the Zn vacancy (−, spin 1/2)."]}, "run_times": {"this_property": ["Our DFT code, r²SCAN single point (7 atoms, 4×4×4 k-mesh): 7 s on 4 vCPUs (AMD EPYC).", "Our DFT code, HSE06 single point with band energies (7 atoms, 4×4×4 k-mesh, bands at 2 k-points): 37 s on 16 vCPUs (AMD EPYC).", "Our DFT code, r²SCAN single point with band energies (7 atoms, 128 k-points, bands at 4 k-points): 13 s on 4 vCPUs (AMD EPYC).", "Our DFT code, r²SCAN DFPT Γ-point phonons, permittivity and Born charges with their ground state (7 atoms, 5×5×5 k-mesh, further k-points of its own for the field's response): 41 s on 16 vCPUs (AMD EPYC).", "pydefect, finite-size charge corrections, 95 runs: 2 to 3 s each on 4 vCPUs, summing to 3.4 min.", "Our DFT code, r²SCAN DFPT permittivity and Born charges with their ground state (7 atoms, 5×5×5 k-mesh, further k-points of its own for the field's response): 19 s on 16 vCPUs (AMD EPYC).", "Our DFT code, RPA@r²SCAN dielectric matrix at one q-point with its ground state (7 atoms, 4 k-points, 707 empty bands, 150 eV screening cutoff): 15 s on 16 vCPUs (AMD EPYC).", "Our DFT code, DD-RSH-CAM single point (7 atoms, 4×4×4 k-mesh): 31 s on 16 vCPUs (AMD EPYC).", "Our DFT code, DD-RSH-CAM's screened stand-in single point with band energies (7 atoms, 4×4×4 k-mesh, bands at 2 k-points): 49 s on 16 vCPUs (AMD EPYC).", "Its runs, timed or not, include those on the perfect crystal, and any on an element, but not those behind its hull of competing phases."]}}